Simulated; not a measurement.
{"formula": "Ca4Ni3Ga", "space_group": "Pmm2", "property": "electric field gradients and quadrupole couplings", "method": {"name": "r²SCAN", "program": "our DFT code", "known_error": "In our tests on 74 crystals, 83 quadrupole couplings of various elements lay typically 10% from the measured ones, and within 25% four times in five, though small ones can be far off."}, "notes": ["The gradients are for atoms at rest. Vzz is the tensor's principal value of largest size. A coupling is the size of eQVzz/h, for the isotope's tabulated quadrupole moment Q (Stone, IAEA, INDC(NDS)-0833, 2021). A site's number counts its element's sites in the structure's order."], "caution": "Some of these results are doubtful; see the notes after them.", "structure": {"cell": {"a": 4.115, "b": 4.313, "c": 10.38}, "sites": [["Ca", "1a", 0, 0, 0], ["Ca", "1b", 0, 0.5, 0.4935], ["Ca", "1c", 0.5, 0, 0.6971], ["Ca", "1d", 0.5, 0.5, 0.2204], ["Ni", "1a", 0, 0, 0.3116], ["Ni", "1b", 0, 0.5, 0.7989], ["Ni", "1c", 0.5, 0, 0.3999], ["Ga", "1d", 0.5, 0.5, 0.9045]], "relaxed_in": "r²SCAN", "starting_structure": "a calculated one from the Alexandria database"}, "values": {"sites": {"Ca1": {"Vzz_1e21_V_per_m2": 0.8, "asymmetry": 0.5, "isotope": "43Ca", "quadrupole_coupling_size_MHz": 0.788, "highest_NQR_line_MHz": 0.164}, "Ca2": {"Vzz_1e21_V_per_m2": -2.12, "asymmetry": 0.47, "isotope": "43Ca", "quadrupole_coupling_size_MHz": 2.09, "highest_NQR_line_MHz": 0.438}, "Ca3": {"Vzz_1e21_V_per_m2": 1.4, "asymmetry": 0.33, "isotope": "43Ca", "quadrupole_coupling_size_MHz": 1.38, "highest_NQR_line_MHz": 0.292}, "Ca4": {"Vzz_1e21_V_per_m2": -2.17, "asymmetry": 0.38, "isotope": "43Ca", "quadrupole_coupling_size_MHz": 2.14, "highest_NQR_line_MHz": 0.451}, "Ni1": {"Vzz_1e21_V_per_m2": 3.05, "asymmetry": 0.23, "isotope": "61Ni", "quadrupole_coupling_size_MHz": 12.0, "highest_NQR_line_MHz": 6.03}, "Ni2": {"Vzz_1e21_V_per_m2": -1.32, "asymmetry": 0.48, "isotope": "61Ni", "quadrupole_coupling_size_MHz": 5.16, "highest_NQR_line_MHz": 2.68}, "Ni3": {"Vzz_1e21_V_per_m2": 2.73, "asymmetry": 0.34, "isotope": "61Ni", "quadrupole_coupling_size_MHz": 10.7, "highest_NQR_line_MHz": 5.46}, "Ga": {"Vzz_1e21_V_per_m2": 5.88, "asymmetry": 0.91, "Vzz_axis": "along b", "isotope": "69Ga", "quadrupole_coupling_size_MHz": 24.3, "highest_NQR_line_MHz": 13.7}}}, "ground_state": {"method": "r²SCAN", "program": "our DFT code", "energy_above_hull_meV_per_atom": 56, "magnetic_order": "none"}, "notes_on_the_results": {"notes": ["By Löwdin's projections, Ga's p orbital along the axis of Vzz holds 0.90 electrons, and the two across it 0.95 each on average. These counts move charge from anions to cations, so they compare only between sites with like neighbours, and to about 0.03 electron. In our tests an imbalance of under 0.2 electron followed the gradient poorly.", "The gradient at Ni1, Ni2 and Ni3 is less sure than the known error says. In our repeats of gradients over 0.3 × 10²¹ V/m² that passed our other checks, our DFT code's and VASP's sizes differed by over a quarter at 17 of 48 sites of Ni and 12 of 44 of Ir, against 4% of all others.", "At Ca1, Ca2, Ca3, Ca4, Ni1, Ni2 and Ni3, a coarser mesh of k-points may change the gradient by up to a quarter, or by 0.04 × 10²¹ V/m² where it is small.", "Where the asymmetry is near 1, Vzz's sign and axis say little."]}, "run_times": {"this_property": ["Our DFT code, r²SCAN single point with electric field gradients, 2 runs (8 atoms): 42 s (1,040 k-points) and 47 s (2,160 k-points) on 16 vCPUs.", "Our DFT code, r²SCAN single point (8 atoms, 486 k-points): 66 s on 4 vCPUs (AMD EPYC).", "Together these used 28 vCPU-minutes."]}}